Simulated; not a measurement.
{"formula": "Ni2AuIn", "space_group": "P4/mmm", "property": "Mössbauer parameters", "of": {"nucleus": "197Au"}, "method": {"name": "r²SCAN", "program": "dft", "known_error": "Those of linear gold(I) were 11 to 38% too small, and those of square-planar gold(III) up to 1.9 mm/s off, most of all where the measured one is near zero."}, "notes": ["Spin–orbit coupling is left out, which can move the gradients at and beside Au and In. In our tests it moved some heavy elements' by next to nothing, and Bi's in Bi₂Se₃ by over half."], "structure": {"cell": {"a": 4.004, "c": 3.584}, "sites": [["Ni", "2e", 0, 0.5, 0.5], ["Au", "1a", 0, 0, 0], ["In", "1c", 0.5, 0.5, 0]], "relaxed_in": "r²SCAN", "starting_structure": "a calculated one from the Alexandria database"}, "values": {"sites": {"Au": {"isomer_shift_mm_per_s": null, "quadrupole_splitting_mm_per_s": -1.2, "Vzz_1e21_V_per_m2": -11.3, "asymmetry": 0, "Vzz_axis": "along c"}}}, "ground_state": {"method": "r²SCAN", "program": "dft", "energy_above_hull_meV_per_atom": 44, "magnetic_order": "none"}, "notes_on_the_results": {"notes": ["The parameters are for atoms at rest. Velocities are for the γ ray of 77.3 keV. The splitting has the sign of eQVzz, for the ground level's tabulated quadrupole moment Q of +547 mb (Stone, IAEA, INDC(NDS)-0833, 2021).", "At Au the isomer shift comes out as +2.44 mm/s.", "By Löwdin's projections in the DFT code, Au's d orbitals hold 9.63 electrons, and dxy + dx²−y² − (dxz + dyz)/2 − dz² is −0.04, with z along the axis of Vzz. These counts move charge from anions to cations, so they compare only between sites with like neighbours, and to about 0.03 electron. A positive imbalance makes Vzz more positive, but uneven p orbitals, which aren't counted, often outweigh it.", "The isomer shift is against a source in Pt, from the density at the nucleus by a straight line that is fitted to the measured shifts of 12 sites. It misses those by nearly a fifth of their range, so the shift isn't given as a value."]}, "run_times": {"this_property": ["r²SCAN single point with electric field gradients (4 atoms, 17,248 k-points): 57 s on 4 vCPUs (Intel Xeon).", "r²SCAN single point with electric field gradients on a coarser k-mesh as a check (4 atoms, 6,400 k-points): 29 s on 4 vCPUs (Intel Xeon).", "r²SCAN single point (4 atoms, 3,718 k-points): 28 s on 4 vCPUs (AMD EPYC).", "Together these used 7.6 vCPU-minutes."]}}